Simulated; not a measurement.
{"formula": "RhPd2Pt", "space_group": "P4/mmm", "property": "plasma frequency and Fermi velocity", "method": {"name": "r²SCAN", "program": "The DFT code and BoltzTraP2 26.3.1", "known_error": "In our tests on 28 metals, its plasma frequencies missed the measured ones by 13% in the median and were mostly too high, most of all in the magnets Fe and FeSn, at 1.7 and 2.6 times the measured."}, "notes": ["BoltzTraP2 interpolated the bands from 765 irreducible k-points. The sums over the Fermi surface are at 300 K, without spin–orbit coupling. The plasma frequency is Drude's, unscreened. All electrons are taken to have one mean free path λ, which isn't calculated. Correlations that make electrons heavier are left out.", "These are the figures of the magnetic order that is given, and can change much with that order.", "The remaining notes are on the crystal's structure and ground state.", "The magnetic orders were compared without spin–orbit coupling, which is strong on Rh, and can change which is lowest.", "r²SCAN can give a metal moments that are too large, or that the real one lacks, and can choose the wrong order."], "structure": {"cell": {"a": 3.876, "c": 3.946}, "sites": [["Rh", "1a", 0, 0, 0], ["Pd", "2e", 0, 0.5, 0.5], ["Pt", "1c", 0.5, 0.5, 0]], "relaxed_in": "r²SCAN", "starting_structure": "a calculated one from the Alexandria database"}, "values": {"plasma_frequency_eV": 6.71, "rms_fermi_velocity_1e5_m_per_s": 4.4, "resistivity_times_mean_free_path_1e-16_ohm_m2": 5.82, "lowest_plasma_frequency_eV": 6.58, "highest_plasma_frequency_eV": 6.77, "resistivity_times_mean_free_path_along_best_axis_1e-16_ohm_m2": 5.78, "resistivity_times_mean_free_path_along_worst_axis_1e-16_ohm_m2": 5.85, "spin_polarisation_of_current_percent": -6}, "ground_state": {"method": "r²SCAN", "program": "dft", "energy_above_hull_meV_per_atom": 60, "magnetic_order": "ferromagnetic"}, "notes_on_the_results": {"notes": ["The plasma frequency is 6.77 eV in the ab plane and 6.58 along c, with a root mean square of 6.71.", "The resistivity times λ is 5.85 × 10⁻¹⁶ Ω m² in the ab plane and 5.78 along c, with a harmonic mean of 5.82.", "The mean plasma frequency is 4.60 eV for the majority spin and 4.88 eV for the minority spin, which add in squares. In these sums the two spins have 0.41 and 0.91 states per eV and atom, with root-mean-square velocities of 5.41 and 3.86 × 10⁵ m/s. With one relaxation time, the current's spin polarisation is 6%, in favour of the minority spin."]}, "run_times": {"this_property": ["r²SCAN single point with band energies, 5 runs (4 atoms, 3,456 k-points, spin-polarised): from 11 s (bands at 128 k-points) to 22 s (bands at 320 k-points) on 16 vCPUs, summing to 77 s.", "BoltzTraP2, band interpolation and Boltzmann transport, 3 runs (4 atoms): from 24 s (19 bands, 308 irreducible k-points) to 29 s (19 bands, 765 irreducible k-points) on 4 vCPUs (AMD EPYC), summing to 78 s.", "Together these used 26 vCPU-minutes."]}}